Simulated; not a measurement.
{"formula": "K2RhCl2F4", "space_group": "I4/mmm", "property": "electric field gradients and quadrupole couplings", "method": {"name": "r²SCAN", "program": "dft", "known_error": "In our tests on 74 crystals, none a known magnet or with a U, 83 quadrupole couplings lay typically 10% from the measured ones, but small ones can be far off, and in four salts with nearly degenerate d orbitals Fe's Mössbauer splittings were mostly 1.6 to 3 times too large."}, "notes": ["The gradients are for atoms at rest. Vzz is the tensor's principal value of largest size. A coupling is the size of eQVzz/h, for the isotope's tabulated quadrupole moment Q (Stone, IAEA, INDC(NDS)-0833, 2021).", "The gradients are those of the magnetic state, whose order, uneven filling of the orbitals or slight distortion can give a site a gradient or an asymmetry that the structure's symmetry forbids. Where it makes a site's atoms differ, the largest is given. An NQR line leaves out the hyperfine field of that order, which would split it.", "The remaining notes are on the crystal's structure and ground state.", "r²SCAN can choose the wrong magnetic order, or give one to a crystal that really has none."], "caution": "The crystal's structure or ground state is in some doubt; see the notes after the results.", "structure": {"cell": {"a": 6.403, "c": 8.502}, "sites": [["K", "4d", 0, 0.5, 0.25], ["Rh", "2a", 0, 0, 0], ["Cl", "4e", 0, 0, 0.2736], ["F", "8h", 0.2108, 0.2108, 0]], "relaxed_in": "r²SCAN", "starting_structure": "a calculated one from the Alexandria database"}, "values": {"sites": {"K": {"Vzz_1e21_V_per_m2": 1.52, "asymmetry": 0.0, "isotope": "39K", "quadrupole_coupling_size_MHz": 2.22, "highest_NQR_line_MHz": 1.11}, "Rh": {"Vzz_1e21_V_per_m2": -25.6, "asymmetry": 0.0}, "Cl": {"Vzz_1e21_V_per_m2": 20.8, "asymmetry": 0.0, "Vzz_axis": "along c (towards a neighbouring Rh)", "isotope": "35Cl", "quadrupole_coupling_size_MHz": 41.1, "highest_NQR_line_MHz": 20.5}, "F": {"Vzz_1e21_V_per_m2": 15.6, "asymmetry": 0.55}}}, "ground_state": {"method": "r²SCAN", "program": "dft", "energy_above_hull_meV_per_atom": 28, "magnetic_order": "ferromagnetic", "kind_of_order_is_decided_in_this_method": false}, "notes_on_the_results": {"notes": ["By Löwdin's projections, Cl's p orbital along the axis of Vzz holds 1.58 electrons, and the two across it 1.96 each on average. These counts move charge from anions to cations, so they compare only between sites with like neighbours, and to about 0.03 electron. In our tests such counts followed large changes of a gradient, but not always those of about 10%.", "The remaining notes are on the crystal's structure and ground state.", "The magnetic order is undecided, since the lowest states are too close to rank with confidence.", "The gap depends on the order: in r²SCAN and on the same k-points, another state, with opposed spins and no net moment, has a gap that is 0.08 eV wider.", "Without a U, the gap in r²SCAN of a compound with moments on an open d shell can be several times too narrow.", "The ground state leaves out spin–orbit coupling, which is strong on Rh, and can change or remove the moments, and with them the order and any gap."]}, "run_times": {"this_property": ["r²SCAN single point with electric field gradients (9 atoms, 192 k-points, spin-polarised): 27 s on 4 vCPUs (Intel Xeon).", "r²SCAN single point (9 atoms, 192 k-points, spin-polarised): 34 s on 4 vCPUs (Intel Xeon).", "Together these used 4.1 vCPU-minutes."]}}